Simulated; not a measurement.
{"formula": "Sc3P", "space_group": "Cmcm", "property": "a calculation that gave no result", "of": {"calculation": "magnetocrystalline anisotropy", "settings": {"functional": "r2SCAN", "self-consistent": false}}, "method": {"name": "magnetocrystalline anisotropy, for the crystal as relaxed in r²SCAN", "program": "dft"}, "caution": "The crystal's structure or ground state is in some doubt; see the notes after the results.", "structure": {"cell": {"a": 3.662, "b": 10.908, "c": 8.221}, "sites": [["Sc", "4c", 0, 0.0684, 0.25], ["Sc", "8f", 0, 0.3593, 0.0547], ["P", "4c", 0, 0.7529, 0.25]], "relaxed_in": "r²SCAN", "starting_structure": "a calculated one from the Alexandria database"}, "ground_state": {"method": "r²SCAN", "program": "dft", "energy_above_hull_meV_per_atom": 0, "magnetic_order": "antiferromagnetic"}, "notes_on_the_results": {"notes": ["The anisotropy is not settled, since the spins' response to spin–orbit coupling could not be solved.", "The remaining notes are on the crystal's structure and ground state.", "DFT often gives a metal weak moments that the real one lacks, so this one's may not be real."]}, "run_times": {"this_calculation": ["r²SCAN single point with force-theorem magnetic anisotropy, stopped by an error (16 atoms, 162 k-points, spin-polarised): 1.9 min on 16 vCPUs (Intel Xeon)."]}}